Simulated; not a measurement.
{"formula": "Cu2HgSiTe3S", "space_group": "Cm", "property": "point defect", "of": {"defect": "N on S's site"}, "method": {"name": "HSE06 supercell at one k-point, with the atoms held where r²SCAN+rVV10 left them after a search in PBEsol, and corrected for its size", "program": "VASP 6.6.1, with our DFT code for the band gap and the permittivities, and pydefect 0.10.1 for the correction"}, "notes": ["Charges from +1 to −1 were calculated, in a supercell of 48 atoms whose images lie 11.0 Å apart. There, at one mean-value k-point, away from Γ, VASP relaxed nine defect structures with PBEsol, and then, with r²SCAN+rVV10, the best at each charge that the defect held. A relaxation stops, often at its first step in the second functional, once it is predicted to gain under 4 meV more in the first or 8 meV in the second, and that gain is counted. One that runs out of steps may have up to 50 meV left. The size correction (after Kumagai and Oba) uses a static permittivity of 12.1 to 16.6 by axis, from our DFT code's perturbation theory with r²SCAN. That functional gives this crystal a direct gap of only 0.38 eV, so the permittivity is a rough one, from a coarse k-mesh that avoids the points of high symmetry.", "Only the nearest neighbours are listed, so longer bonds may be left out.", "A shallow level's depth isn't the hybrid's own, since the model takes its mass and permittivity from the study in r²SCAN.", "The remaining notes are on the crystal's structure and ground state.", "r²SCAN+rVV10 puts Cu's and Ag's filled d levels too high, so such a compound's gap is typically 0.6 to 1.1 eV too narrow, and can close."], "caution": "Some of these results are doubtful; see the notes after them.", "values": {"host_band_gap_eV": 0.79, "stable_charges": [0, -1], "transition_levels": [{"charges": "0/-1", "above_valence_band_eV": 0.02, "below_conduction_band_eV": 0.77, "kind": "shallow acceptor"}]}, "structure": {"cell": {"a": 8.411, "b": 8.466, "c": 7.002, "beta": 125.91}, "sites": [["Cu", "4b", 0, 0.2233, 0], ["Hg", "2a", 0.5018, 0, 0.4775], ["Si", "2a", 0.0093, 0, 0.455], ["Te", "2a", 0.6353, 0, 0.1895], ["Te", "4b", 0.1296, 0.2261, 0.7465], ["S", "2a", 0.0992, 0, 0.2227]], "relaxed_in": "r²SCAN+rVV10", "starting_structure": "a calculated one from the Open Quantum Materials Database"}, "ground_state": {"method": "r²SCAN+rVV10", "program": "our DFT code", "energy_above_hull_meV_per_atom": 45, "magnetic_order": "none"}, "notes_on_the_results": {"notes": ["VASP then ran HSE06 on two of the defect's structures and on the perfect cell, with the atoms held. Those are the states that were stable in r²SCAN or might become so, and the hybrid hasn't tested any other charge. The valence-band top is the perfect cell's highest level, moved by r²SCAN's step from its k-point to the true top, and the gap of 0.8 eV is HSE06's by our DFT code. These values leave out spin–orbit coupling, which narrows the ground state's gap by 0.06 eV.", "As the Fermi level rises through the gap, the defect's charge goes from 0 to −1. (0/−1) is shallow: no deeper state of its hole was found, and a hydrogen-like model with a calculated band mass of 0.33 free-electron masses binds it by roughly 0.021 eV. No positive state was found to be stable in the gap.", "Counting from the valence-band top, the study from r²SCAN+rVV10's energies, in the same gap, has (0/−1) shallow, about 0.021 eV from the valence-band top by a hydrogen-like model.", "At a charge of −1, it has 1 Si at 1.69 Å, 2 Cu at 1.96 Å and 1 Hg at 2.30 Å, where S had 1 Si at 2.16 Å, 2 Cu at 2.27 Å and 1 Hg at 2.75 Å.", "At a charge of +1 at least one starting structure didn't settle, or rearranged the whole cell, and is left out."], "on_the_method": {"known_error": "Only two deep acceptors' levels were checked, which were 0.06 and 0.13 eV deeper than measured."}}, "run_times": {"this_property": ["Our DFT code, r²SCAN single point, 2 runs (8 atoms): 10 s (48 k-points) and 29 s (200 k-points) on 4 vCPUs (AMD EPYC).", "Our DFT code, r²SCAN single point with band energies (8 atoms, 120 k-points, bands at 172 k-points): 16 s on 16 vCPUs (AMD EPYC).", "Our DFT code, r²SCAN single point with band energies (8 atoms, 120 k-points, bands at 10 k-points): 18 s on 4 vCPUs (AMD EPYC).", "Our DFT code, HSE06 single point with band energies, 2 runs (8 atoms, 75 k-points): 2.0 min (bands at 2 k-points) and 2.6 min (bands at 5 k-points) on 16 vCPUs (AMD EPYC).", "Our DFT code, HSE06 single point (8 atoms, 75 k-points): 38 s on 16 vCPUs (AMD EPYC).", "Our DFT code, r²SCAN single point with band energies (8 atoms, 100 k-points, bands at 4 k-points): 21 s on 4 vCPUs (Intel Xeon Platinum 8488C).", "Our DFT code, r²SCAN DFPT permittivity and Born charges with their ground state (8 atoms, 45 k-points): 9.5 min on 4 vCPUs (Intel Xeon 6975P-C).", "Our DFT code, r²SCAN DFPT Γ-point phonons with their ground state (8 atoms, 45 k-points): 36 min on 4 vCPUs (AMD EPYC 9R45).", "pydefect, finite-size charge corrections, 9 runs: 1 to 3 s each on 4 vCPUs, summing to 23 s.", "Its runs, timed or not, include those on the perfect crystal, and the semilocal search for the defect's structures."]}}